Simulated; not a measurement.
{"formula": "LaAg", "space_group": "Pm-3m", "property": "the elastic constants, and the bulk, shear and Young's moduli", "method": {"name": "small strains, starting from the crystal as relaxed in BEEF-vdW", "program": "VASP 6.6.1", "run_in": "BEEF-vdW", "as_run": ["VASP strained the relaxed crystal, in BEEF-vdW."], "in_general": "The cell is strained slightly along each independent direction, its atoms are relaxed, and the elastic constants are read from the stresses, in the ground state's own method and magnetic order. The moduli are Hill's means for a dense polycrystal at 0 K. They say how a perfect crystal gives at first, and nothing of when it yields or breaks. Our DFT code, VASP or ABINIT gives the forces and stresses, and our own scripts fit the constants to them. Outside our DFT code they also relax the atoms, and they correct VASP's stress for its cutoff."}, "notes": ["VASP strained the relaxed crystal, in BEEF-vdW."], "structure": {"cell": {"a": 3.863}, "sites": [["La", "1a", 0, 0, 0], ["Ag", "1b", 0.5, 0.5, 0.5]], "relaxed_in": "BEEF-vdW", "starting_structure": "a calculated one from the Materials Project"}, "values": {"bulk_modulus_in_GPa": 48, "shear_modulus_in_GPa": 14, "Young's_modulus_in_GPa": 39}, "notes_on_the_results": {"notes": ["Elastic constants in GPa (atoms relaxed under strains of about 2%): C₁₁ = 57.8, C₁₂ = 43.0, C₄₄ = 22.3.", "A polycrystal, by Hill's mean: bulk modulus 47.9 GPa, shear modulus 14.3 GPa, Young's modulus 39.1 GPa, Poisson's ratio 0.36."]}, "run_times": {"this_calculation": ["The learned potential PET-OMat, finite-difference Hessian to precondition DFT's relaxation, 2 runs (2 atoms): 1 s each on 4 vCPUs (Intel Xeon).", "VASP, BEEF-vdW relaxation in a fixed cell for the elastic constants, 2 runs (2 atoms, 21×21×21 k-mesh, 1 step): 4.0 to 4.7 min each on 16 vCPUs (AMD EPYC).", "Together these used 2.3 vCPU-hours."]}}